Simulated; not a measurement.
{"formula": "PbSn3Te4", "space_group": "Cmmm", "property": "surface energy and band edges", "of": {"face": "(0 1 0)", "terminations": ["Sn2Te2, with PbSnTe2 at 3.19 Å beneath it as cut", "PbSnTe2, with Sn2Te2 at 3.19 Å beneath it as cut"]}, "method": {"name": "r²SCAN+rVV10 on a slab, with HSE06 for the band edges that are marked so", "program": "dft", "known_error": "In our tests on ten faces, ionisation energies were on average 0.4 eV off in HSE06 and 0.8 in r²SCAN, and up to 1.1 and 1.7 too low (MgO), and seven faces' affinities 0.3 and 0.4 eV off on average, and up to 0.9 and 1.2; the surface energy is untested."}, "notes": ["The cut breaks 7.4 Sn–Te (3.15 to 3.19 Å) and 2.5 Pb–Te (3.22 Å) bonds per nm², for the two new faces together.", "The slab's two sides differ, so its energy and stress are their means, and any pair of numbers is in the order of the terminations.", "The slab is bare and stoichiometric. A learned potential (PET-OMat) chose its cut and starting positions, from which r²SCAN+rVV10 relaxed it, with its middle held. A reconstruction may have been missed.", "The remaining notes are on the crystal's structure and ground state.", "Without spin–orbit coupling, the gap in r²SCAN+rVV10 of a compound of Pb, Bi or Po can be far wider than the real one, as it is in PbTe and Bi₂Te₃.", "With spin–orbit coupling a gap in r²SCAN+rVV10 is usually too narrow, so it needn't be nearer the real one than the gap without."], "caution": "Some of these results are doubtful; see the notes after them.", "values": {"mean_surface_energy_J_per_m2": 0.33, "ionisation_energy_eV": [3.97, 3.72], "electron_affinity_eV": [3.87, 3.62], "ionisation_energy_hse06_eV": [4.04, 3.78], "electron_affinity_hse06_eV": [3.8, 3.54], "mean_tensile_surface_stress_averaged_over_directions_N_per_m": -0.1, "outer_atoms_move_out_from_slab_middle_A": [{"Te": 0.01, "Sn": -0.16}, {"Pb": -0.11, "Sn": -0.12, "Te": -0.02}]}, "structure": {"cell": {"a": 9.016, "b": 12.749, "c": 4.507}, "sites": [["Pb", "2a", 0, 0, 0], ["Sn", "2b", 0.5, 0, 0], ["Sn", "4f", 0.25, 0.25, 0.5], ["Te", "4h", 0.2554, 0, 0.5], ["Te", "4i", 0, 0.2526, 0]], "relaxed_in": "r²SCAN+rVV10", "starting_structure": "a calculated one from the Alexandria database", "slab": {"atoms": 24, "thickness_A": 19.1, "surface_cell": {"a": 4.51, "b": 9.02, "gamma": 90.0}}}, "ground_state": {"method": "r²SCAN+rVV10", "program": "dft", "energy_above_hull_meV_per_atom": 5, "magnetic_order": "none"}, "notes_on_the_results": {"notes": ["The values leave out spin–orbit coupling, which takes the crystal's gap from 0.10 to 0.00 eV, and can move both band edges. If it inverts the bands, the real face may have states that cross the gap."]}, "run_times": {"this_property": ["The learned potential PET-OMat, first guess at the structure, which DFT may not use (8 atoms): 8 s on 4 vCPUs (AMD EPYC).", "The learned potential PET-OMat, screening and relaxations of candidate slabs, 3 runs (at most 128 atoms): from 38 s (1 face) to 2.6 min (13 faces) on 16 vCPUs (AMD EPYC), summing to 4.1 min.", "r²SCAN+rVV10 relaxation in a fixed cell, 7 runs (cell with vacuum): from 13 s (16 atoms, 15 k-points, 4 steps) to 45 s (48 atoms, 9 k-points, 5 steps) on 16 vCPUs (AMD EPYC), summing to 3.6 min.", "r²SCAN+rVV10 single point, 8 runs: from 9 s (16 atoms, 80 k-points) to 72 s (48 atoms, 16 k-points, cell with vacuum) on 16 vCPUs (AMD EPYC), summing to 3.9 min.", "r²SCAN+rVV10 single point, 6 runs: from 11 s (8 atoms, 176 k-points) to 48 s (16 atoms, 28 k-points, cell with vacuum) on 4 vCPUs (AMD EPYC), summing to 2.4 min.", "r²SCAN+rVV10 single point with band energies, 3 runs (cell with vacuum): from 35 s (24 atoms, 28 k-points, bands at 18 k-points) to 2.0 min (48 atoms, 16 k-points, bands at 14 k-points) on 16 vCPUs (AMD EPYC), summing to 3.4 min.", "r²SCAN+rVV10 single point with band energies, 2 runs (8 atoms, bands at 1 k-point): 8 s (54 k-points) and 9 s (105 k-points) on 4 vCPUs (AMD EPYC).", "HSE06 single point with band energies, 4 runs (8 atoms, 54 k-points): from 23 s to 29 s (both of those: bands at 4 k-points) on 16 vCPUs (AMD EPYC), summing to 1.7 min.", "HSE06 single point, 3 runs (cell with vacuum): from 4.2 min (16 atoms, 8 k-points) to 33 min (32 atoms, 4 k-points) on 16 vCPUs (AMD EPYC), summing to 58 min.", "Together these used 20 vCPU-hours.", "These runs were for 4 cuts of its faces together."]}}